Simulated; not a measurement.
{"formula": "RbEuCl3", "space_group": "Pnma", "property": "magnetic ground state among collinear orders", "method": {"name": "r²SCAN+rVV10", "program": "dft", "known_error": "On compounds whose moments are Eu's in our tests, it told rightly whether a magnet has a net moment or is an antiferromagnet in 40 of 65, gave a net moment to 25 of the 51 antiferromagnets, and gave moments to all 6 that have no magnetic order. Its competing phases and elements may have used any of our builds. Put on one zero, their energies agreed within 0.13 meV per atom in nine of ten, but about one magnetic run in fifty ended in another state."}, "notes": ["The moments are spins alone, and a site's is that within a sphere whose radius is about 0.4 of its atom's shortest bond.", "r²SCAN can make the volume of a compound of divalent Eu 5% too small.", "r²SCAN puts europium's filled 4f states too high, so the real gap may be much wider than r²SCAN's."], "caution": "Some of these results are doubtful; see the notes after them.", "values": {"magnetic_order": "ferromagnetic", "kind_of_order_is_decided_in_this_method": false, "net_moment_μB_per_formula_unit": 7.0, "magnetisation_T": 0.51, "site_moments_μB": {"Eu": 6.86}, "list_of_orders": [{"order": "parallel spins", "energy_meV_per_magnetic_atom": 0}, {"order": "spins opposed in half of the Eu–Eu pairs at 5.41 Å, none at 5.45 Å and none at 7.47 Å", "energy_meV_per_magnetic_atom": 0.5}, {"order": "spins opposed in none of the Eu–Eu pairs at 5.41 Å, half at 5.45 Å and all at 7.47 Å", "energy_meV_per_magnetic_atom": 1.1}, {"order": "spins opposed in none of the Eu–Eu pairs at 5.41 Å, half at 5.45 Å and none at 7.47 Å", "energy_meV_per_magnetic_atom": 1.1}, {"order": "spins opposed in all of the Eu–Eu pairs at 5.41 Å, all at 5.45 Å and none at 7.47 Å", "energy_meV_per_magnetic_atom": 3.1}]}, "structure": {"cell": {"a": 7.925, "b": 10.825, "c": 7.475}, "sites": [["Rb", "4c", 0.0723, 0.25, 0.4754], ["Eu", "4a", 0, 0, 0], ["Cl", "4c", 0.468, 0.25, 0.6052], ["Cl", "8d", 0.1986, 0.5537, 0.6926]], "relaxed_in": "r²SCAN+rVV10", "starting_structure": "a calculated one from the Open Quantum Materials Database"}, "ground_state": {"method": "r²SCAN+rVV10", "program": "dft", "energy_above_hull_meV_per_atom": 38}, "notes_on_the_results": {"notes": ["By their coarse meshes of k-points, the list's energies can be several meV off.", "The magnetic order is undecided, since the lowest states are too close to rank with confidence. The values are for one of them. The pairs that Cl bridges at over 140° are Eu–Cl–Eu at 5.41 Å (146°) and 5.45 Å (146°).", "This is the lowest state found from 12 collinear starts. The list's distances and energies, per Eu, are from rougher runs with fewer k-points, on the structure relaxed from parallel spins. An order that turns over less often, as with two layers up and two down, or unevenly, as with one spin in four, lies closer to parallel spins, at +0.6 meV per Eu with the full k-points, but isn't counted as the best other state. In the rougher runs, an opposed order at +2.6 meV per Eu has a gap in r²SCAN+rVV10 that is 0.14 eV wider than parallel spins'. The list leaves out further states, from +1.1 up."]}}